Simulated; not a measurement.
{"formula": "C18H8CuF4N2O4", "space_group": "P-1", "property": "magnetic ground state among collinear orders", "method": {"name": "r²SCAN+rVV10", "program": "dft", "known_error": "On insulators without a U in our tests, it told rightly whether a magnet has a net moment or is an antiferromagnet in 124 of 135, missed measured ordered moments by 0.4 μB on average, and gave an order to 9 of 22 that really have none. Its competing phases and elements may have used any of our builds. Put on one zero, their energies agreed within 0.13 meV per atom in nine of ten, but about one magnetic run in fifty ended in another state."}, "notes": ["The moments are spins alone, and a site's is that within a sphere whose radius is about 0.4 of its atom's shortest bond.", "A label such as N1 counts that element's sites, in the structure's order.", "Without a U, the gap in r²SCAN+rVV10 of a compound with moments on an open d shell can be several times too narrow."], "caution": "Some of these results are doubtful; see the notes after them.", "values": {"magnetic_order": "ferromagnetic", "kind_of_order_is_decided_in_this_method": false, "net_moment_μB_per_formula_unit": 1.0, "magnetisation_T": 0.031, "site_moments_μB": {"N1": 0.06, "N2": 0.06, "Cu": 0.66, "O1": 0.05, "O2": 0.06}, "list_of_orders": [{"order": "spins opposed in none of the Cu–Cu pairs at 3.53 Å, none at 6.69 Å, all at 8.20 Å and all at 9.50 Å", "energy_meV_per_magnetic_atom": -0.2}, {"order": "spins opposed in none of the Cu–Cu pairs at 3.53 Å, all at 6.69 Å, all at 8.20 Å and all at 9.50 Å", "energy_meV_per_magnetic_atom": -0.2}, {"order": "spins opposed in none of the Cu–Cu pairs at 3.53 Å, none at 6.69 Å, all at 8.20 Å and none at 9.50 Å", "energy_meV_per_magnetic_atom": -0.1}, {"order": "spins opposed in none of the Cu–Cu pairs at 3.53 Å, all at 6.69 Å, all at 8.20 Å and none at 9.50 Å", "energy_meV_per_magnetic_atom": -0.1}, {"order": "parallel spins", "energy_meV_per_magnetic_atom": 0}, {"order": "spins opposed in all of the Cu–Cu pairs at 3.53 Å, none at 6.69 Å, none at 8.20 Å and all at 9.50 Å", "energy_meV_per_magnetic_atom": 0.5}]}, "structure": {"cell": {"a": 8.202, "b": 9.501, "c": 10.8, "alpha": 75.43, "beta": 68.75, "gamma": 75.1}, "sites": [["N", "2i", 0.0729, 0.2607, 0.0313], ["N", "2i", 0.1062, 0.3279, 0.7762], ["H", "2i", 0.0363, 0.8638, 0.7846], ["H", "2i", 0.035, 0.2959, 0.6231], ["H", "2i", 0.0969, 0.242, 0.3371], ["H", "2i", 0.2039, 0.4828, 0.4483], ["H", "2i", 0.2999, 0.424, 0.204], ["H", "2i", 0.3503, 0.4981, 0.9595], ["H", "2i", 0.3619, 0.5629, 0.7587], ["H", "2i", 0.3676, 0.6181, 0.5195], ["Cu", "2i", 0.0291, 0.8114, 0.0756], ["C", "2i", 0.0471, 0.2185, 0.1633], ["C", "2i", 0.1249, 0.2761, 0.2295], ["C", "2i", 0.1093, 0.3577, 0.6478], ["C", "2i", 0.179, 0.3606, 0.9593], ["C", "2i", 0.1957, 0.4, 0.8156], ["C", "2i", 0.2363, 0.3767, 0.1564], ["C", "2i", 0.2025, 0.4611, 0.5521], ["C", "2i", 0.2649, 0.4192, 0.0186], ["C", "2i", 0.2649, 0.7848, 0.2273], ["C", "2i", 0.2534, 0.9188, 0.4057], ["C", "2i", 0.2924, 0.5052, 0.725], ["C", "2i", 0.2945, 0.5361, 0.5921], ["C", "2i", 0.3152, 0.8681, 0.8628], ["C", "2i", 0.3054, 0.0209, 0.4485], ["C", "2i", 0.3405, 0.8787, 0.2805], ["C", "2i", 0.4568, 0.9514, 0.7644], ["C", "2i", 0.4456, 0.0885, 0.361], ["C", "2i", 0.4882, 0.9416, 0.2006], ["O", "2i", 0.1376, 0.864, 0.185], ["O", "2i", 0.1661, 0.9451, 0.9213], ["O", "2i", 0.3251, 0.6521, 0.2305], ["O", "2i", 0.3513, 0.7319, 0.883], ["F", "2i", 0.1119, 0.8594, 0.4893], ["F", "2i", 0.2191, 0.0544, 0.5718], ["F", "2i", 0.4246, 0.0978, 0.9203], ["F", "2i", 0.5131, 0.8065, 0.5989]], "relaxed_in": "r²SCAN+rVV10", "starting_structure": "a measured one from the Crystallography Open Database"}, "ground_state": {"method": "r²SCAN+rVV10", "program": "dft", "energy_above_hull_meV_per_atom": 303}, "notes_on_the_results": {"notes": ["By their coarse meshes of k-points, the list's energies can be several meV off.", "The lowest orders that were compared lie within 1 meV per magnetic atom of each other, so in this method the crystal would order only below about 10 K, if at all, unless other pairs of spins couple more strongly.", "Its volume ends 6% smaller than in the measured structure from which it began. The calculation leaves out thermal and zero-point expansion.", "The magnetic order is undecided, since the lowest states are too close to rank with confidence. One of them has opposed spins and no net moment, and the values are for another.", "No state is clearly lower than this one, of those found from 17 collinear starts. The list's distances and energies, per Cu, are from rougher runs with fewer k-points, on the structure relaxed from parallel spins. With the full k-points, and relaxed only where that promised a gain, the best other state lies 0.2 meV per Cu lower. That is so slight that parallel spins are shown by convention. The gap depends on the order: in r²SCAN+rVV10 and on the same k-points, another state, with opposed spins and no net moment, has a gap that is 0.07 eV wider. The list leaves out further states, from 0.0 up."]}}